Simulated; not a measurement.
{"formula": "Y2Ga3Al3", "space_group": "R-3m", "property": "orbital make-up of the electronic states", "method": {"name": "r²SCAN, with Löwdin's projections of the states", "program": "our DFT code", "known_error": "In our tests on 61 crystals, our DFT code and VASP agreed within 0.05 eV on a centre and 1 point on a share nine times in ten, but another choice of orbitals often changes a share by 10 to 60% of itself, and typically moves a centre by 0.1 eV, or by 0.3 for an early metal's d and 0.7 for a metal's p."}, "notes": ["Our DFT code projects the states on free atoms' orbitals, made orthogonal by Löwdin's method, and our own script averages over energy, so counts and shares are approximate.", "A shell's centre is the mean energy of the middle 80% of its filled states, over all its element's atoms, and its marks are the means around their 10% and 90% points. Its count includes its share of the bonds, so a formally empty shell has one too.", "Energies are from the Fermi level, and states are counted down to −17 eV. A shell may have gaps between its marks, so its centre is a mean and needn't be a level. Weight in a distant band can pull a mark far out, and the centre too.", "Densities of states are of both spins, and are converged to about 5%, except beside narrow peaks and in dips. Those at the Fermi level are averaged over about 0.1 eV, so beside a steep edge they take in its tail.", "The rest of the states lies in shells that aren't named, such as most elements' outer s, or in no orbital, as between the atoms. Most metals' empty p shells aren't projected on, so their neighbours' counts and shares take in part of that weight.", "The d shell of Y is wide enough to take in part of the neighbours' states, so its weight in the filled states and at the Fermi level can be too high."], "values": {"filled_shells": {"Y 4d": {"electrons_per_atom": 2.5, "centre_eV": -2.43, "lower_mark_eV": -6.1, "upper_mark_eV": -0.6}, "Ga 4s": {"electrons_per_atom": 1.1, "centre_eV": -6.17, "lower_mark_eV": -9.2, "upper_mark_eV": -2.3}, "Ga 4p": {"electrons_per_atom": 2.0, "centre_eV": -3.21, "lower_mark_eV": -7.7, "upper_mark_eV": -0.9}, "Al 3p": {"electrons_per_atom": 2.1, "centre_eV": -3.37, "lower_mark_eV": -7.7, "upper_mark_eV": -0.9}}, "states_at_the_fermi_level_per_eV_per_atom": 0.31, "mean_states_per_eV_per_atom_in_ranges_from_the_fermi_level": {"−1.5 to 0 eV": 0.41, "−0.3 to 0 eV": 0.28, "0 to 0.3 eV": 0.4, "0 to 1.5 eV": 0.35}, "shares_at_the_fermi_level_percent": {"Y 4d": 32, "Ga 4p": 25, "Al 3p": 23, "Ga 4s": 11, "the rest": 9}, "states_at_the_fermi_level_per_eV_per_atom_of_its_element": {"Y 4d": 0.39, "Ga 4s": 0.089, "Ga 4p": 0.2, "Al 3p": 0.19}}, "structure": {"cell": {"a": 6.202, "c": 27.81}, "sites": [["Y", "6c", 0, 0, 0.1286], ["Y", "6c", 0, 0, 0.2898], ["Ga", "18h", 0.1656, 0.8344, 0.6239], ["Al", "18h", 0.1438, 0.8562, 0.458]], "relaxed_in": "r²SCAN", "starting_structure": "a calculated one, made by putting other elements into a structure from the Materials Project or the Crystallography Open Database and relaxing it with the learned potential PET-OMat"}, "ground_state": {"method": "r²SCAN", "program": "our DFT code", "energy_above_hull_meV_per_atom": 58, "magnetic_order": "none"}, "notes_on_the_results": {"notes": ["Within 1.5 eV of the Fermi level the density of states, per eV and atom and averaged over about 0.1 eV, is highest (0.64) at −1.35 eV. Within 1.5 eV of the Fermi level it is lowest (0.25) at +0.60 eV."]}, "run_times": {"this_property": ["Our DFT code, r²SCAN single point with density of states (16 atoms, 7×7×7 k-mesh, 13×13×13 k-mesh for the density of states): 40 s on 16 vCPUs (AMD EPYC)."]}}